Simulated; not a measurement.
{"formula": "CsNa2Cl3·2H2O", "space_group": "C2/c", "property": "electronic permittivity and Born charges", "method": {"name": "HSE06 perturbation theory, with the ions held, on the structure from r²SCAN", "program": "dft", "known_error": "In our tests of HSE06 on 19 crystals without moments, the electronic permittivity was typically 2% from the measured one, and at worst 35% too low, but no tested crystal was molecular or hydrogen-bonded."}, "notes": ["The indices and the reflectance, at normal incidence, hold well below the gap and above the vibrations, and the polarisability is by Clausius and Mossotti's relation. A single permittivity is a mean over directions, and the single index and the reflectance follow from the mean electronic permittivity. The principal indices are listed lowest first, and the birefringence is their spread.", "Tensors have x along a and y in the plane of a and b, and a Born tensor is that of the atom at its site's listed position, with a row for each direction of the field. An element's sites are numbered in the structure's order.", "The structure's stability wasn't tested in HSE06.", "The remaining notes are on the crystal's structure and ground state.", "The gap in r²SCAN is typically 20 to 30% too narrow, by our tests."], "structure": {"cell": {"a": 17.054, "b": 5.806, "c": 10.627, "beta": 127.33}, "sites": [["Cs", "4c", 0.25, 0.25, 0], ["Na", "4a", 0, 0, 0], ["Na", "4e", 0, 0.335, 0.25], ["O", "8f", 0.1071, 0.2962, 0.1811], ["H", "8f", 0.1133, 0.4348, 0.1353], ["H", "8f", 0.1755, 0.251, 0.261], ["Cl", "4e", 0, 0.8199, 0.25], ["Cl", "8f", 0.1584, 0.2677, 0.5736]], "relaxed_in": "r²SCAN", "starting_structure": "a measured one from the Crystallography Open Database"}, "values": {"electronic_permittivity": 2.36, "refractive_index": 1.54, "principal_refractive_indices": [1.518, 1.539, 1.551], "birefringence": 0.033, "reflectance_below_the_gap": 0.045, "electronic_polarisability_Å3_per_formula_unit": 15.6, "electronic_permittivity_tensor": [[2.37, 0, 0.05], [0, 2.37, 0], [0.05, 0, 2.34]], "born_charges_e": [{"site": "Cs", "mean": 1.27, "tensor": [[1.32, 0.02, 0.05], [0.02, 1.26, 0.02], [0.05, 0.02, 1.24]]}, {"site": "Na1", "mean": 1.1, "tensor": [[1.18, -0.01, 0], [-0.06, 1.05, -0.05], [-0.02, -0.08, 1.08]]}, {"site": "Na2", "mean": 1.11, "tensor": [[1.03, 0, 0.06], [0, 1.15, 0], [0.08, 0, 1.15]]}, {"site": "O", "mean": -1.1, "tensor": [[-1.06, -0.08, -0.04], [-0.07, -1.17, 0.14], [-0.03, 0.13, -1.07]]}, {"site": "H1", "mean": 0.56, "tensor": [[0.45, 0.28, -0.15], [0.26, 0.84, -0.2], [-0.14, -0.19, 0.4]]}, {"site": "H2", "mean": 0.52, "tensor": [[0.6, -0.11, 0.26], [-0.11, 0.36, -0.07], [0.24, -0.07, 0.6]]}, {"site": "Cl1", "mean": -1.14, "tensor": [[-1.17, 0, -0.11], [0, -1.11, 0], [-0.11, 0, -1.13]]}, {"site": "Cl2", "mean": -1.16, "tensor": [[-1.18, 0.06, -0.07], [0.11, -1.2, -0.02], [-0.07, -0.06, -1.1]]}]}, "ground_state": {"method": "r²SCAN", "program": "dft", "energy_above_hull_meV_per_atom": 0, "magnetic_order": "none"}, "run_times": {"this_property": ["HSE06 single point (24 atoms, 12 k-points): 22 s on 16 vCPUs (Intel Xeon).", "HSE06 DFPT permittivity and Born charges with their ground state (24 atoms, 12 k-points, further k-points of its own for the field's response): 60 s on 32 vCPUs (Intel Xeon).", "Together these used 38 vCPU-minutes."]}}